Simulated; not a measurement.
{"formula": "C17H17N3O4", "space_group": "P1", "property": "effective masses", "method": {"name": "r²SCAN+rVV10 without spin–orbit coupling or phonons, as the bare bands' conductivity masses, averaged over each edge's carriers at 300 K", "program": "The DFT code and BoltzTraP2 26.3.1", "known_error": "We have no test on crystals of molecules or on bands as narrow as its electrons', whose masses depend strongly on the functional, and whose real carriers often hop as small polarons."}, "notes": ["A carrier's mass is the harmonic mean over directions.", "The distance to the next band is the least at one k-point, among the states within 0.1 eV of the edge.", "Coordinates of k are in the reciprocal axes of the conventional cell.", "The remaining notes are on the crystal's structure and ground state.", "In a crystal of molecules, the gap in r²SCAN+rVV10 was typically 35 to 45% narrower than by G₀W₀ in our tests."], "structure": {"cell": {"a": 6.607, "b": 7.234, "c": 8.837, "alpha": 113.17, "beta": 102.7, "gamma": 102.11}, "sites": [["C", "1a", 0, 0, 0], ["C", "1a", -0.0035, 0.6128, 0.21], ["C", "1a", 0.1625, 0.3839, 0.6761], ["C", "1a", 0.1888, 0.2319, 0.3684], ["C", "1a", 0.214, 0.6157, 0.8046], ["C", "1a", 0.2231, 0.0994, 0.0756], ["C", "1a", 0.2229, 0.6624, 0.261], ["C", "1a", 0.2929, 0.3561, 0.553], ["C", "1a", 0.2975, 0.8071, 0.4392], ["C", "1a", 0.322, 0.2191, 0.2591], ["C", "1a", 0.5166, 0.4609, 0.6213], ["C", "1a", 0.5235, 0.9276, 0.5612], ["C", "1a", 0.5499, 0.3304, 0.3353], ["C", "1a", 0.6453, 0.4498, 0.513], ["C", "1a", 0.817, 0.4702, 0.0414], ["C", "1a", 0.8681, 0.0124, 0.1065], ["C", "1a", 0.9599, 0.1222, 0.2855], ["H", "1a", -0.0129, 0.3133, 0.6033], ["H", "1a", 0.102, 0.6298, 0.8791], ["H", "1a", 0.1029, 0.2796, 0.8533], ["H", "1a", 0.1691, 0.1044, 0.6933], ["H", "1a", 0.1992, 0.7101, 0.7348], ["H", "1a", 0.3293, 0.0899, -0.0032], ["H", "1a", 0.3206, 0.6031, 0.1823], ["H", "1a", 0.3673, 0.3256, 0.8602], ["H", "1a", 0.3815, 0.6817, 0.8965], ["H", "1a", 0.596, 0.5548, 0.7617], ["H", "1a", 0.6461, 0.322, 0.2498], ["H", "1a", 0.681, 0.1619, 0.7968], ["H", "1a", 0.6918, 0.9331, 0.0469], ["H", "1a", 0.8194, 0.5398, 0.5706], ["H", "1a", 0.8026, 0.7394, 0.3634], ["H", "1a", 0.8531, 0.1218, 0.3623], ["H", "1a", 0.9242, 0.9124, 0.8588], ["O", "1a", 0.5313, 0.0396, 0.7221], ["O", "1a", 0.6266, 0.4738, 0.0339], ["O", "1a", 0.6861, 0.9275, 0.5155], ["O", "1a", 0.871, 0.3526, 0.9173], ["N", "1a", 0.1284, 0.8436, 0.4942], ["N", "1a", 0.2042, 0.2638, 0.7784], ["N", "1a", 0.9507, 0.7256, 0.3543]], "relaxed_in": "r²SCAN+rVV10", "starting_structure": "a measured one from the Crystallography Open Database"}, "values": {"electron_mass_mₑ": 6.1, "electron_masses_by_direction_mₑ": {"at 8° from b": 3.9, "at 6° from a": 5.5, "at 5° from the normal to the ab plane": 19}, "electron_density_of_states_mass_mₑ": 7.0, "effective_density_of_conduction_states_at_300_K_per_cm3": 4.6e+20, "conduction_bottom_at": "zone-boundary point k = (0, 0.5, −0.5)", "distance_to_the_next_conduction_band_eV": 0.21, "hole_mass_mₑ": 2.4, "hole_masses_by_direction_mₑ": {"at 11° from [1−1−1]": 1.6, "at 9° from [101]": 3.2, "at 20° from the normal to the ac plane": 3.7}, "hole_density_of_states_mass_mₑ": 2.3, "effective_density_of_valence_states_at_300_K_per_cm3": 8.8e+19, "valence_top_at": "Γ", "distance_to_the_next_valence_band_eV": 0.8}, "ground_state": {"method": "r²SCAN+rVV10", "program": "dft", "energy_above_hull_meV_per_atom": 166, "magnetic_order": "none"}, "run_times": {"this_property": ["r²SCAN+rVV10 single point with band energies, 6 runs (41 atoms, 36 k-points): from 8 s (bands at 7 k-points) to 29 s (bands at 296 k-points) on 16 vCPUs, summing to 1.9 min.", "BoltzTraP2, band interpolation and Boltzmann transport (41 atoms, 3 bands, 351 irreducible k-points): 4 s on 4 vCPUs (AMD EPYC).", "Together these used 30 vCPU-minutes."]}}